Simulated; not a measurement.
{"subject": "A step of wet etching: the Si–Si bond of SiH₂(OH)–SiH₂OH, attacked in water by water, with 3 further water molecules", "context": "The cluster is a free molecule that stands for one site of silicon, with no lattice to hold it. The etchant is met in rinses and every aqueous bath. Clusters and etchants are crossed systematically, so this needn't be a workable etch, and one step's rate isn't a film's etch rate.", "cluster_smiles": "O[SiH2:1][SiH2:2]O", "etchant_smiles": "[OH2:3]", "numbered_atoms": "1 is the centre, 2 leaves it, and 3 or an atom like it attacks. Protons on N, O, S and halogens are free to move, so the names are of the starting forms.", "total_charge": 0, "method": {"search": "A learned potential (OrbMol-v2), with a correction for the solvent that we fitted to DFT, searched at random for the complexes, intermediates and saddles, with protons passing directly or by way of the other molecules. It kept only paths on which the named etchant breaks the named bond, though a water may bind the centre too, and which leave the cluster's other bonds whole. So an attack by another of the molecules, on another bond or on a capping group may be faster. Most of that search ran on a quicker network that we taught to copy the potential, which then refined the lowest. All structures are closed shells, so no path by way of radicals, or of the solid's own electrons and holes, was searched.", "structures_and_vibrations": "B3LYP-D4 in PySCF, in a C-PCM continuum of water with SMD's radii (but at least 2 Å for metals), then converged the lowest candidates, followed each saddle downhill to both its ends by relaxations in short steps, and gave the vibrations, by differences of its forces. Its basis is def2-SVP on H to F, and def2-TZVP on heavier atoms without the main groups' f functions, with diffuse functions on N, chalcogens and halogens. Every structure, vibration and energy here is from DFT or beyond. ", "energies": "Final energies are single points by PySCF, in the def2-TZVPD basis with density fitting, in SMD's continuum of water at 25 °C, with SMD18's radii for Br and I and at least 2 Å for each metal. Elements past Kr have def2's scalar-relativistic core potentials, and there is no other relativity, no spin–orbit coupling and no counterpoise correction. The second continuum is C-PCM, with 1.2 times the van der Waals radii (1.32 Å for H, and at least 2.4 Å for metals) and no surface tensions. The values in a vacuum are on the same structures. There most ions with two or more negative charges don't bind their last electrons, which only the basis holds in. CCSD(T) is a composite estimate of its basis limit in a vacuum, with ωB97M-V's solvation energy added: Hartree–Fock in quadruple zeta, MP2's correlation extrapolated from triple and quadruple zeta (both by PySCF), and Psi4's DLPNO-CCSD(T) less its local MP2 in triple zeta, with its normal cut-offs, but for a tight one on pairs and looser ones on triples. The bases are jun-cc-pV(n+d)Z for H, B to F and Al to Cl, cc-pwCVnZ for the d block, and aug-cc-pwCVnZ less its highest diffuse shell for the heavier p block, with core potentials from Cu on. The d block's outer cores and the heavier p block's d shells are correlated, and other cores are frozen. On 14 small reactions of ours, the local approximation was 0.014 eV (0.6% of their mean size) from canonical CCSD(T) on average, and at most 0.04 eV (3%), and bound every complex a little too weakly.", "charges_and_bond_orders": "Charges, Wiberg's bond orders (both in intrinsic atomic orbitals) and frontier levels are ωB97M-V's in SMD. Atoms are numbered by their lines in that point's own structure, and angles are in degrees.", "free_energies": "A free energy adds to each method's energy the zero-point and thermal terms of a rigid rotor and harmonic oscillator, with Grimme's free-rotor entropy for soft modes, at 1 mol/L. Each state is the lowest arrangement that was found for it, with no symmetry number or entropy of conformers, so values are for one bond. Changes of conformer and of hydrogen bonds, the moves of protons away from an intermediate's centre or within the reactants' and products' complexes, and a metal's uptake of water are all taken to be fast.", "barriers_and_rates": "The barrier is the largest rise in free energy along the path, from the separate reactants, their complex, or any intermediate that is reached before that rise's top. B3LYP-D4, with estimated thermal terms, judges which minima off the path are so reached. But where such a minimum seemed deep enough to raise the barrier, and its way in lay within about 30 kJ/mol of that top, ωB97M-V at 25 °C settles it for all methods. Every method's barrier is along the path that is lowest by ωB97M-V, which needn't be its own lowest. Rates are Eyring's, with no tunnelling or recrossing. The continuum is that of pure water at 25 °C at every temperature, which is a rough stand-in for a hot or concentrated bath, and its own entropy is counted in the energy. Bringing molecules together costs a gas's entropy here, so a barrier from the separate reactants probably grows too fast with temperature, by roughly 15 kJ/mol in 100 K, and these rates give no reliable activation energy."}, "known_errors": "These calculations missed their check against measurements, in every method. On 31 measured rates of molecules in water, ωB97M-V's barriers are 13 kJ/mol (17%) off on average, which is over a hundredfold in rate. It orders 49 of 53 clearly different pairs of molecules' rates rightly, but its differences are about as far off as the measured ones are large. Against 19 etch rates of Si, Ge and their compounds, each taken as one site's barrier, it's 27 kJ/mol (30%) off, and orders only 16 of 21 clear pairs rightly, so it doesn't predict selectivities. Its 22 activation energies are 30 kJ/mol (51%) too low on average. No molecule tested an oxidation, fluoride's attack on Si, or any bond of Si or Ge but Si–O, and nothing tested HfO₂, ZrO₂, a low-k film or any III–V compound but AlN. For Si–Si and Si–H bonds, ωB97M-V's barriers are 4 kJ/mol (5%) off on average against five etch rates of silicon, in baths with no oxidant. In our own tests, three new searches in place of the one, with an earlier and less thorough way of following them up, moved 102 barriers by 4 kJ/mol (6%) on average, 13 of them by over 10, and by at most 26. Converging and vibrating the structures again in a triple-zeta basis on every atom moved 21 smaller cases' barriers by 1.2 kJ/mol (1.4%) on average, and by at most 4. The forces leave out the grid's response. Adding it, on a finer grid, moved 34 structures' free energies by 0.3 kJ/mol on average (0.4% of a typical barrier), and by at most 3.", "separate_reactants": {"about": "The zero of every level is the cluster alone at 1 mol/L, and the etchant together with its waters at 13.8 mol/L, which is pure water's 55.3 shared among such clusters, each in the continuum.", "cluster": {"centre": "Si2", "centre's_charge": 0.86, "centre's_neighbours": [{"atoms": "Si2–Si3", "group": "SiH₂(O), which leaves", "length_ang": 2.352, "bond_order": 0.94, "charge": 0.82}, {"atoms": "Si2–O1", "group": "OH", "length_ang": 1.669, "bond_order": 0.75, "charge": -0.91, "hydrogen_bonds_accepted": 0, "angle_from_the_leaving_atom": 112}, {"atoms": "Si2–H6", "group": "H", "length_ang": 1.483, "bond_order": 0.93, "charge": -0.15, "angle_from_the_leaving_atom": 111}, {"atoms": "Si2–H7", "group": "H", "length_ang": 1.49, "bond_order": 0.9, "charge": -0.18, "angle_from_the_leaving_atom": 109}], "highest_filled_eV": -9.761, "lowest_empty_eV": 0.737}, "etchant_with_its_waters": {"molecules": "4 H₂O", "highest_filled_eV": -11.552}}, "mechanism": "associative: the centre takes a new group, and the bond breaks afterwards", "lowest_path_found": [{"point": "the reactants' complex", "molecules": "Si₂H₆O₂ + 4 H₂O", "free_energy_at_25_C_kJ_per_mol": {"ωB97M-V": 9.4, "PBE0-D3(BJ)": 1.7, "r²SCAN-D4": 0.6, "LC-ωPBE-D3(BJ)": 8.2, "CCSD(T)": 11.5, "ωB97M-V in C-PCM": 7.2}, "energy_without_thermal_terms_by_ωB97M-V_kJ_per_mol": -41.8, "centre": "Si2", "centre's_charge": 0.81, "centre's_neighbours": [{"atoms": "Si2–Si3", "group": "SiH₂(O), which leaves", "length_ang": 2.36, "bond_order": 0.93, "charge": 0.81}, {"atoms": "Si2–O1", "group": "OH", "length_ang": 1.666, "bond_order": 0.75, "charge": -0.91, "hydrogen_bonds_accepted": 1, "angle_from_the_leaving_atom": 111}, {"atoms": "Si2–H10", "group": "H", "length_ang": 1.485, "bond_order": 0.93, "charge": -0.16, "angle_from_the_leaving_atom": 111}, {"atoms": "Si2–H11", "group": "H", "length_ang": 1.491, "bond_order": 0.9, "charge": -0.17, "angle_from_the_leaving_atom": 110}]}, {"point": "saddle 1", "what": "Between the two ends of its descents, Si2–O7 forms, H20 moves from O7 to O8 and H22 moves from O8 to O5.", "unstable_mode_per_cm": "711i", "that_mode_mostly_changes": ["O5–H22", "O8–H22"], "free_energy_at_25_C_kJ_per_mol": {"ωB97M-V": 87.8, "PBE0-D3(BJ)": 75.2, "r²SCAN-D4": 67.4, "LC-ωPBE-D3(BJ)": 85.6, "CCSD(T)": 100.9, "ωB97M-V in C-PCM": 90.6}, "energy_without_thermal_terms_by_ωB97M-V_kJ_per_mol": 36.9, "note": "By ωB97M-V, with the thermal terms, it lies under a neighbouring minimum, and so is no barrier from that side.", "centre": "Si2", "centre's_charge": 0.9, "centre's_neighbours": [{"atoms": "Si2–Si3", "group": "SiH₂(O), which leaves", "length_ang": 2.352, "bond_order": 0.9, "charge": 0.74}, {"atoms": "Si2–O1", "group": "OH", "length_ang": 1.731, "bond_order": 0.63, "charge": -0.88, "hydrogen_bonds_accepted": 1, "angle_from_the_leaving_atom": 118}, {"atoms": "Si2–O7", "group": "OH", "length_ang": 1.852, "bond_order": 0.42, "charge": -0.88, "hydrogen_bonds_accepted": 1, "angle_from_the_leaving_atom": 96}, {"atoms": "Si2–H10", "group": "H", "length_ang": 1.502, "bond_order": 0.86, "charge": -0.21, "angle_from_the_leaving_atom": 117}, {"atoms": "Si2–H11", "group": "H", "length_ang": 1.573, "bond_order": 0.76, "charge": -0.3, "angle_from_the_leaving_atom": 88}], "other_changing_bonds": [{"atoms": "O5–H22", "length_ang": 1.223, "bond_order": 0.41}, {"atoms": "O7–H20", "length_ang": 1.444, "bond_order": 0.25}, {"atoms": "O8–H20", "length_ang": 1.061, "bond_order": 0.6}, {"atoms": "O8–H22", "length_ang": 1.196, "bond_order": 0.43}]}, {"point": "intermediate 1", "what": "an adduct", "molecules": "Si₂H₇O₃⁻ + H₃O⁺ + 2 H₂O", "free_energy_at_25_C_kJ_per_mol": {"ωB97M-V": 92.2, "PBE0-D3(BJ)": 85.6, "r²SCAN-D4": 81.0, "LC-ωPBE-D3(BJ)": 91.7, "CCSD(T)": 106.4, "ωB97M-V in C-PCM": 95.4}, "energy_without_thermal_terms_by_ωB97M-V_kJ_per_mol": 33.7, "centre": "Si2", "centre's_charge": 0.89, "centre's_neighbours": [{"atoms": "Si2–Si3", "group": "SiH₂(O), which leaves", "length_ang": 2.379, "bond_order": 0.9, "charge": 0.73}, {"atoms": "Si2–O1", "group": "OH", "length_ang": 1.848, "bond_order": 0.48, "charge": -0.92, "hydrogen_bonds_accepted": 1, "angle_from_the_leaving_atom": 91}, {"atoms": "Si2–O8", "group": "OH", "length_ang": 1.847, "bond_order": 0.48, "charge": -0.92, "hydrogen_bonds_accepted": 1, "angle_from_the_leaving_atom": 92}, {"atoms": "Si2–H10", "group": "H", "length_ang": 1.489, "bond_order": 0.88, "charge": -0.21, "angle_from_the_leaving_atom": 130}, {"atoms": "Si2–H11", "group": "H", "length_ang": 1.493, "bond_order": 0.89, "charge": -0.2, "angle_from_the_leaving_atom": 112}]}, {"point": "saddle 2", "what": "Between the two ends of its descents, Si2–Si3 breaks.", "unstable_mode_per_cm": "122i", "that_mode_mostly_changes": ["Si2–Si3"], "free_energy_at_25_C_kJ_per_mol": {"ωB97M-V": 107.7, "PBE0-D3(BJ)": 106.7, "r²SCAN-D4": 104.5, "LC-ωPBE-D3(BJ)": 122.5, "CCSD(T)": 124.7, "ωB97M-V in C-PCM": 109.4}, "energy_without_thermal_terms_by_ωB97M-V_kJ_per_mol": 59.3, "centre": "Si2", "centre's_charge": 1.24, "centre's_neighbours": [{"atoms": "Si2–Si3", "group": "SiH₂(O), which leaves", "length_ang": 3.036, "bond_order": 0.35, "charge": 0.26}, {"atoms": "Si2–O1", "group": "OH", "length_ang": 1.689, "bond_order": 0.67, "charge": -0.89, "hydrogen_bonds_accepted": 1, "angle_from_the_leaving_atom": 84}, {"atoms": "Si2–O8", "group": "OH", "length_ang": 1.7, "bond_order": 0.64, "charge": -0.89, "hydrogen_bonds_accepted": 1, "angle_from_the_leaving_atom": 166}, {"atoms": "Si2–H10", "group": "H", "length_ang": 1.474, "bond_order": 0.86, "charge": -0.19, "angle_from_the_leaving_atom": 70}, {"atoms": "Si2–H11", "group": "H", "length_ang": 1.474, "bond_order": 0.88, "charge": -0.19, "angle_from_the_leaving_atom": 87}]}, {"point": "intermediate 2", "what": "an intermediate with the bond broken and a new group on the centre", "molecules": "SiH₄O₂ + SiH₄O + 3 H₂O", "free_energy_at_25_C_kJ_per_mol": {"ωB97M-V": 69.8, "PBE0-D3(BJ)": 74.5, "r²SCAN-D4": 71.4, "LC-ωPBE-D3(BJ)": 89.8, "CCSD(T)": 83.0, "ωB97M-V in C-PCM": 71.6}, "energy_without_thermal_terms_by_ωB97M-V_kJ_per_mol": 21.9, "centre": "Si2", "centre's_charge": 1.37, "centre's_neighbours": [{"atoms": "Si2–Si3", "group": "SiH₂(O), which leaves", "length_ang": 4.119, "bond_order": 0, "charge": 0.18}, {"atoms": "Si2–O1", "group": "OH", "length_ang": 1.654, "bond_order": 0.75, "charge": -0.91, "hydrogen_bonds_accepted": 1, "angle_from_the_leaving_atom": 48}, {"atoms": "Si2–O8", "group": "OH", "length_ang": 1.645, "bond_order": 0.77, "charge": -0.93, "hydrogen_bonds_accepted": 0, "angle_from_the_leaving_atom": 91}, {"atoms": "Si2–H10", "group": "H", "length_ang": 1.483, "bond_order": 0.87, "charge": -0.22, "angle_from_the_leaving_atom": 79}, {"atoms": "Si2–H11", "group": "H", "length_ang": 1.475, "bond_order": 0.9, "charge": -0.19, "angle_from_the_leaving_atom": 154}]}, {"point": "saddle 3", "what": "Between the two ends of its descents, H19 moves from O7 to O8, H20 moves from O6 to O7 and H22 moves from O8 to Si3.", "unstable_mode_per_cm": "645i", "that_mode_mostly_changes": ["Si3–H22", "O8–H22"], "free_energy_at_25_C_kJ_per_mol": {"ωB97M-V": 73.8, "PBE0-D3(BJ)": 68.3, "r²SCAN-D4": 58.6, "LC-ωPBE-D3(BJ)": 86.3, "CCSD(T)": 89.1, "ωB97M-V in C-PCM": 75.5}, "energy_without_thermal_terms_by_ωB97M-V_kJ_per_mol": 34.3, "centre": "Si2", "centre's_charge": 1.36, "centre's_neighbours": [{"atoms": "Si2–Si3", "group": "SiH₂(O), which leaves", "length_ang": 4.102, "bond_order": 0, "charge": 0.37}, {"atoms": "Si2–O1", "group": "OH", "length_ang": 1.673, "bond_order": 0.71, "charge": -0.89, "hydrogen_bonds_accepted": 1, "angle_from_the_leaving_atom": 110}, {"atoms": "Si2–O8", "group": "OH", "length_ang": 1.629, "bond_order": 0.82, "charge": -0.96, "hydrogen_bonds_accepted": 1, "angle_from_the_leaving_atom": 42}, {"atoms": "Si2–H10", "group": "H", "length_ang": 1.481, "bond_order": 0.88, "charge": -0.2, "angle_from_the_leaving_atom": 140}, {"atoms": "Si2–H11", "group": "H", "length_ang": 1.48, "bond_order": 0.88, "charge": -0.21, "angle_from_the_leaving_atom": 72}], "other_changing_bonds": [{"atoms": "Si3–H22", "length_ang": 1.945, "bond_order": 0.43}, {"atoms": "O6–H20", "length_ang": 1.028, "bond_order": 0.65}, {"atoms": "O7–H20", "length_ang": 1.546, "bond_order": 0.18}, {"atoms": "O8–H22", "length_ang": 1.143, "bond_order": 0.48}], "other_imaginary_modes_counted_as_real_per_cm": ["17i"]}, {"point": "the products' complex", "molecules": "SiH₄O₂ + SiH₄O + 3 H₂O", "free_energy_at_25_C_kJ_per_mol": {"ωB97M-V": -105.2, "PBE0-D3(BJ)": -89.9, "r²SCAN-D4": -104.8, "LC-ωPBE-D3(BJ)": -91.7, "CCSD(T)": -99.9, "ωB97M-V in C-PCM": -109.6}, "energy_without_thermal_terms_by_ωB97M-V_kJ_per_mol": -152.3, "centre": "Si2", "centre's_charge": 1.39, "centre's_neighbours": [{"atoms": "Si2–Si3", "group": "SiH₃(O), which leaves", "length_ang": 4.306, "bond_order": 0, "charge": 1.03}, {"atoms": "Si2–O1", "group": "OH", "length_ang": 1.655, "bond_order": 0.74, "charge": -0.9, "hydrogen_bonds_accepted": 1}, {"atoms": "Si2–O5", "group": "OH", "length_ang": 1.638, "bond_order": 0.79, "charge": -0.94, "hydrogen_bonds_accepted": 0}, {"atoms": "Si2–H10", "group": "H", "length_ang": 1.482, "bond_order": 0.87, "charge": -0.21}, {"atoms": "Si2–H11", "group": "H", "length_ang": 1.48, "bond_order": 0.87, "charge": -0.21}]}], "barrier": {"at_25_C_kJ_per_mol": {"ωB97M-V": 107.7, "PBE0-D3(BJ)": 106.7, "r²SCAN-D4": 104.5, "LC-ωPBE-D3(BJ)": 122.5, "CCSD(T)": 124.7, "ωB97M-V in C-PCM": 109.4}, "range_over_the_methods_kJ_per_mol": 20.2, "that_range_as_percent_of_ωB97M-V's_barrier": 19, "by_ωB97M-V_it_runs": "from the separate reactants to saddle 2", "its_parts_by_ωB97M-V_kJ_per_mol": {"energy_in_a_vacuum": 58.1, "the_continuum": 1.2, "zero_point_energy": 3.6, "thermal_enthalpy": -3.3, "minus_T_times_entropy": 48.1}, "the_same_rise_by_the_structures'_B3LYP-D4_kJ_per_mol": 112.3}, "rates": [{"celsius": 25, "barrier_by_ωB97M-V_kJ_per_mol": 107.7, "log10_of_the_rate_per_second_in_pure_water": {"ωB97M-V": -6.1, "PBE0-D3(BJ)": -5.9, "r²SCAN-D4": -5.5, "LC-ωPBE-D3(BJ)": -8.7, "CCSD(T)": -9.1, "ωB97M-V in C-PCM": -6.4}}, {"celsius": 80, "barrier_by_ωB97M-V_kJ_per_mol": 117.1, "log10_of_the_rate_per_second_in_pure_water": {"ωB97M-V": -4.4, "PBE0-D3(BJ)": -4.3, "r²SCAN-D4": -4.0, "LC-ωPBE-D3(BJ)": -6.6, "CCSD(T)": -7.0, "ωB97M-V in C-PCM": -4.7}}, {"celsius": 160, "barrier_by_ωB97M-V_kJ_per_mol": 130.9, "log10_of_the_rate_per_second_in_pure_water": {"ωB97M-V": -2.8, "PBE0-D3(BJ)": -2.7, "r²SCAN-D4": -2.4, "LC-ωPBE-D3(BJ)": -4.6, "CCSD(T)": -4.9, "ωB97M-V in C-PCM": -3.0}}], "another_path": {"mechanism": "associative: the centre takes a new group, and the bond breaks afterwards", "points": ["the reactants' complex", "saddle 1", "intermediate 1", {"point": "saddle 4", "what": "Between the two ends of its descents, Si2–Si3 breaks, H9 moves from O1 to Si3 and H16 moves from O5 to O1.", "unstable_mode_per_cm": "119i", "that_mode_mostly_changes": ["Si2–Si3", "Si3–H9"], "free_energy_at_25_C_kJ_per_mol": {"ωB97M-V": 110.1, "PBE0-D3(BJ)": 108.6, "r²SCAN-D4": 106.7, "LC-ωPBE-D3(BJ)": 125.9, "CCSD(T)": 126.2, "ωB97M-V in C-PCM": 114.5}, "energy_without_thermal_terms_by_ωB97M-V_kJ_per_mol": 56.6, "centre": "Si2", "centre's_charge": 1.27, "centre's_neighbours": [{"atoms": "Si2–Si3", "group": "SiH₂(O), which leaves", "length_ang": 3.122, "bond_order": 0.28, "charge": 0.24}, {"atoms": "Si2–O1", "group": "OH", "length_ang": 1.688, "bond_order": 0.66, "charge": -0.88, "hydrogen_bonds_accepted": 1, "angle_from_the_leaving_atom": 81}, {"atoms": "Si2–O8", "group": "OH", "length_ang": 1.691, "bond_order": 0.67, "charge": -0.89, "hydrogen_bonds_accepted": 1, "angle_from_the_leaving_atom": 167}, {"atoms": "Si2–H10", "group": "H", "length_ang": 1.473, "bond_order": 0.86, "charge": -0.19, "angle_from_the_leaving_atom": 70}, {"atoms": "Si2–H11", "group": "H", "length_ang": 1.474, "bond_order": 0.88, "charge": -0.18, "angle_from_the_leaving_atom": 84}], "other_changing_bonds": [{"atoms": "Si3–H9", "length_ang": 2.634, "bond_order": 0.05}]}, "the products' complex"], "barrier_at_25_C_kJ_per_mol": {"ωB97M-V": 110.1, "PBE0-D3(BJ)": 108.6, "r²SCAN-D4": 106.7, "LC-ωPBE-D3(BJ)": 125.9, "CCSD(T)": 126.2, "ωB97M-V in C-PCM": 114.5}}, "net_reaction": {"about": "That bond's reaction with the neutral reagent, between separate molecules in the continuum with no explicit water, each at 1 mol/L but for water, which is pure. Against eight measured equilibria, ωB97M-V's net reactions are 28 kJ/mol (109%) too favourable for the four in which HF replaces a borate's OH, and 6 (47%) off on average for the rest.", "smiles": "O + O[SiH2][SiH2]O >> O[SiH2]O + O[SiH3]", "free_energy_at_25_C_kJ_per_mol": {"ωB97M-V": -128.6, "PBE0-D3(BJ)": -107.6, "r²SCAN-D4": -121.7, "LC-ωPBE-D3(BJ)": -114.0, "CCSD(T)": -124.3, "ωB97M-V in C-PCM": -132.5}, "energy_without_thermal_terms_by_ωB97M-V_kJ_per_mol": -113.8}, "other_saddles_or_held_points": {"about": "These are the structures' own B3LYP-D4 energies, with no thermal terms, above the reactants' complex. None is on the paths above.", "list": [{"between": ["the reactants' complex", "intermediate 2"], "is_a_saddle": true, "energy_kJ_per_mol": 127.3, "changing_bonds_ang": ["Si–Si 3.15", "O–H 1.55", "O–H 1.03"]}]}, "starts_in_the_search": 8574, "series": ["SiH₂(OH) bound to a substituted Si, in which what changes is the group that leaves", "SiH₂(OH)–SiH₂OH with each etchant"], "structures_ang": {"the separate cluster": ["O 0.184 1.760 1.407", "Si 0.447 0.121 1.236", "Si -0.037 -0.640 -0.936", "O -1.644 -0.289 -1.219", "H 0.622 2.364 0.788", "H -0.447 -0.508 2.238", "H 1.857 -0.229 1.565", "H 0.211 -2.105 -1.042", "H 0.825 0.032 -1.949", "H -2.019 -0.505 -2.087"], "the reactants' complex": ["O -1.380 1.091 0.794", "Si -0.776 0.132 2.015", "Si 0.339 -1.754 1.138", "O 1.325 -1.327 -0.135", "O -0.040 -0.909 -2.489", "O -2.380 -0.141 -1.333", "O 0.529 2.707 -0.378", "O 2.606 0.985 0.027", "H -1.808 0.629 0.014", "H 0.154 0.999 2.784", "H -1.863 -0.304 2.937", "H -0.622 -2.744 0.589", "H 1.121 -2.425 2.215", "H 1.853 -0.478 -0.048", "H 0.506 -1.114 -1.693", "H -0.059 -1.729 -3.004", "H -1.571 -0.479 -1.799", "H -2.887 -0.933 -1.098", "H 0.329 2.790 -1.323", "H -0.215 2.176 -0.005", "H 1.888 1.655 -0.120", "H 2.951 1.172 0.913"], "saddle 1": ["O -1.095 -1.391 0.949", "Si 0.475 -1.816 0.356", "Si 1.378 -0.516 -1.384", "O 0.155 -0.139 -2.503", "O -1.665 1.217 0.909", "O -1.542 1.860 -1.667", "O 1.111 -0.772 1.748", "O 0.476 1.638 1.933", "H -1.782 -1.857 0.450", "H 1.317 -2.955 0.857", "H -0.197 -2.723 -0.740", "H 1.925 0.834 -1.069", "H 2.454 -1.254 -2.119", "H -0.414 -0.879 -2.769", "H -1.632 1.500 -0.054", "H -1.572 0.219 0.903", "H -1.108 2.712 -1.831", "H -0.927 1.180 -2.037", "H 2.065 -0.901 1.859", "H 0.809 0.632 1.898", "H 0.378 1.879 2.869", "H -0.609 1.531 1.441"], "intermediate 1": ["O 2.352 -0.105 0.183", "Si 1.093 -0.368 -1.143", "Si 0.251 1.836 -0.835", "O -0.803 1.848 0.502", "O 1.084 -0.782 2.412", "O -1.334 -0.354 1.726", "O -2.098 -1.651 -0.338", "O -0.365 -0.838 -2.176", "H 2.852 0.725 0.153", "H 0.783 -1.619 -0.398", "H 2.080 -0.433 -2.261", "H -0.526 2.368 -1.996", "H 1.312 2.850 -0.549", "H -1.236 2.678 0.756", "H 1.325 -1.703 2.597", "H 1.633 -0.513 1.610", "H -1.206 0.570 1.321", "H -0.380 -0.632 2.028", "H -3.006 -1.398 -0.563", "H -1.648 -0.942 0.932", "H -0.638 -0.203 -2.856", "H -1.524 -1.332 -1.103"], "saddle 2": ["O -0.237 -0.584 -1.756", "Si -1.297 -1.057 -0.530", "Si 1.086 -2.662 0.448", "O 2.144 -1.258 0.737", "O 0.591 2.550 0.992", "O -2.015 2.566 0.320", "O 1.723 0.837 -0.504", "O -2.509 0.110 -0.779", "H 0.381 -1.293 -2.002", "H -0.961 -0.674 0.853", "H -1.962 -2.352 -0.760", "H 0.807 -3.086 1.888", "H 2.148 -3.720 0.158", "H 2.932 -1.351 1.293", "H 1.272 1.532 0.125", "H 0.636 2.290 1.925", "H -0.381 2.564 0.765", "H -2.197 3.246 -0.346", "H 1.973 -0.032 0.073", "H 1.014 0.514 -1.121", "H -2.234 1.707 -0.120", "H -2.915 0.153 -1.659"], "intermediate 2": ["O -1.862 0.074 1.043", "Si -2.532 -0.015 -0.466", "Si 0.710 -1.905 1.232", "O 1.744 -0.891 0.033", "O 0.662 -0.802 -2.393", "O -0.392 2.316 1.735", "O 1.997 1.568 0.721", "O -1.573 0.628 -1.638", "H -1.144 -0.617 1.243", "H -2.824 -1.435 -0.778", "H -3.750 0.817 -0.432", "H 1.833 -2.048 2.242", "H 0.964 -3.207 0.496", "H 1.861 0.090 0.313", "H 2.657 1.687 1.422", "H 1.217 -0.363 -3.060", "H 0.458 -1.676 -2.765", "H -0.772 3.087 1.287", "H 1.135 1.885 1.108", "H 1.380 -0.876 -0.901", "H -0.985 1.563 1.497", "H -0.784 0.120 -1.940"], "saddle 3": ["O 1.643 -1.848 -0.940", "Si 0.635 -1.210 -2.113", "Si -1.102 2.229 -0.705", "O -0.788 2.222 1.020", "O 2.254 -0.468 1.355", "O -0.125 0.091 2.169", "O -1.514 -1.669 0.914", "O -0.805 -0.733 -1.517", "H 1.482 -2.759 -0.646", "H 0.430 -2.255 -3.142", "H 1.394 -0.053 -2.638", "H -2.400 3.013 -0.782", "H -0.160 3.318 -1.189", "H -0.801 3.054 1.516", "H 2.100 -0.945 0.503", "H 2.760 0.326 1.119", "H 0.837 -0.106 1.874", "H -0.392 1.002 1.735", "H -1.335 -1.387 -0.023", "H -0.714 -0.623 1.724", "H -2.471 -1.577 1.039", "H -0.925 0.377 -1.273"], "the products' complex": ["O -1.295 0.705 1.179", "Si -0.094 0.796 2.314", "Si 0.874 2.153 -1.657", "O -0.454 1.209 -1.338", "O 1.387 0.544 1.660", "O -2.309 -1.726 0.302", "O 1.831 -1.549 0.051", "O -0.386 -1.443 -1.578", "H -1.062 1.011 0.263", "H -0.456 -0.221 3.329", "H -0.032 2.145 2.921", "H 0.778 2.743 -3.016", "H 0.880 3.238 -0.650", "H -0.420 0.238 -1.565", "H 1.549 -0.262 1.094", "H 2.119 1.353 -1.565", "H -2.138 -2.426 0.951", "H -2.018 -0.893 0.740", "H 1.071 -1.597 -0.577", "H 1.835 -2.403 0.510", "H -0.529 -1.934 -2.401", "H -1.133 -1.682 -0.967"], "saddle 4": ["O -1.043 -0.326 1.278", "Si -1.386 -1.040 -0.213", "Si 1.245 -2.569 0.484", "O 2.451 -1.354 0.077", "O 0.056 2.035 0.887", "O -1.621 2.628 -0.974", "O 2.207 1.260 -0.160", "O -2.582 0.018 -0.769", "H -0.365 -0.885 1.713", "H -0.387 -0.859 -1.281", "H -2.010 -2.371 -0.110", "H 2.058 -3.468 1.418", "H 1.329 -3.489 -0.737", "H 3.329 -1.670 -0.185", "H 0.961 1.745 0.431", "H -0.377 1.168 1.170", "H -0.566 2.395 0.156", "H -2.085 1.755 -0.979", "H 2.219 1.451 -1.111", "H 2.283 0.259 -0.085", "H -2.296 3.281 -0.730", "H -3.421 0.037 -0.281"]}, "run_times": ["search by a learned potential (OrbMol-v2) plus a model of solvation, 2 runs (12 to 22 atoms): 287 to 1,649 s each on 16 vCPUs (AMD EPYC).", "convergence of saddles, with the descents to their ends, by B3LYP-D4 in C-PCM water, in PySCF, 5 runs (22 atoms): 411 to 721 s each on 8 vCPUs (AMD EPYC).", "relaxation of the lowest candidates by B3LYP-D4 in C-PCM water, in PySCF, 4 runs (22 atoms): 221 to 266 s each on 8 vCPUs (AMD EPYC).", "vibrations by B3LYP-D4 in C-PCM water, in PySCF, 8 runs (22 atoms): 294 to 528 s each on 16 vCPUs (AMD EPYC, Intel Xeon).", "def2-TZVPD single points in PySCF, in four functionals in SMD water, and in ωB97M-V also in C-PCM and a vacuum, 14 runs (3 to 22 atoms): 18 to 505 s each on 4 vCPUs (AMD EPYC, Intel Xeon).", "search by a learned potential (OrbMol-v2) plus a model of solvation, 4 runs (3 to 10 atoms): 10 to 201 s each on 4 vCPUs (AMD EPYC, Intel Xeon).", "relaxation of the lowest candidates by B3LYP-D4 in C-PCM water, in PySCF, 5 runs (3 to 12 atoms): 17 to 133 s each on 4 vCPUs (AMD EPYC).", "vibrations by B3LYP-D4 in C-PCM water, in PySCF, 5 runs (3 to 12 atoms): 7 to 235 s each on 4 vCPUs (AMD EPYC, Intel Xeon)."]}